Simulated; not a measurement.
{"formula": "CsPbI3", "space_group": "Pnma", "property": "the gap in a hybrid made for molecules, with unscreened exchange at long range", "method": {"name": "a long-range corrected hybrid, starting from the crystal as relaxed in r²SCAN+rVV10", "program": "dft", "settings": {"hybrid": "CAM-B3LYP"}, "run_in": "CAM-B3LYP", "as_run": ["The DFT code calculated the crystal as relaxed in r²SCAN+rVV10, with no atom moved, in CAM-B3LYP, which has 19% exact exchange at short range and 65% at long range, with parameters fitted to molecules."], "in_general": "CAM-B3LYP (Yanai et al., 2004) and LC-ωPBE (Vydrov and Scuseria, 2006) lack a crystal's screening. Spin–orbit coupling and zero-point motion are left out. Allowing for those, in our tests CAM-B3LYP's gaps were 1 to 3 eV too wide in semiconductors and main-group oxides, and LC-ωPBE's 4 to 5, reaching 5 and 7 with partly filled d shells. CAM-B3LYP was within about 1 eV in alkali halides and alkaline-earth fluorides. The DFT code gives the levels and the moments. Our own scripts find the band edges, taking levels between the k-mesh's points from a like hybrid of shorter range.", "caveats": ["Spin–orbit coupling, which is left out, may narrow this gap. In our tests on 186 insulators with lead, pooled over methods from PBE and r²SCAN to hybrids and G₀W₀, it took 0.3 eV off the gap in the median, and up to 1.4.", "Two forms have this group. This is the black perovskite, and the yellow form is calculated apart."]}, "notes": ["The DFT code calculated the crystal as relaxed in r²SCAN+rVV10, with no atom moved, in CAM-B3LYP, which has 19% exact exchange at short range and 65% at long range, with parameters fitted to molecules."], "structure": {"cell": {"a": 9.057, "b": 12.462, "c": 8.275}, "sites": [["Cs", "4c", 0.09, 0.25, 0.4608], ["Pb", "4a", 0, 0, 0], ["I", "4c", 0.4975, 0.25, 0.5826], ["I", "8d", 0.1898, 0.5392, 0.6788]], "relaxed_in": "r²SCAN+rVV10", "starting_structure": "a measured one from the Crystallography Open Database"}, "values": {"band_gap_by_CAM-B3LYP_in_eV": 4.68}, "notes_on_the_results": {"notes": ["Band gap (CAM-B3LYP): 4.68 eV, direct, at Γ. Spin–orbit coupling, which is left out, may narrow this gap. In our tests on 186 insulators with lead, pooled over methods from PBE and r²SCAN to hybrids and G₀W₀, it took 0.3 eV off the gap in the median, and up to 1.4. r²SCAN+rVV10's own gap is 2.06 eV, and direct."]}, "run_times": {"this_calculation": ["CAM-B3LYP single point (20 atoms, 8 k-points): 1.8 min on 32 vCPUs (AMD EPYC).", "The DFT code, double-range-separated hybrid single point with band energies (20 atoms, 8 k-points, bands at 1 k-point): 2.2 min on 32 vCPUs (Intel Xeon).", "Together these used 2.1 vCPU-hours."]}}